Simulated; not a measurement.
{"formula": "YAg6Ge2", "space_group": "P4/mmm", "property": "orbital make-up of the electronic states", "method": {"name": "r²SCAN, with Löwdin's projections of the states", "program": "our DFT code", "known_error": "In our tests on 61 crystals, our DFT code and VASP agreed within 0.05 eV on a centre and 1 point on a share nine times in ten, but another choice of orbitals often changes a share by 10 to 60% of itself, and typically moves a centre by 0.1 eV, or by 0.3 for an early metal's d and 0.7 for a metal's p."}, "notes": ["Our DFT code projects the states on free atoms' orbitals, made orthogonal by Löwdin's method, and our own script averages over energy, so counts and shares are approximate.", "A shell's centre is the mean energy of the middle 80% of its filled states, over all its element's atoms, and its marks are the means around their 10% and 90% points. Its count includes its share of the bonds, so a formally empty shell has one too.", "Energies are from the Fermi level, and states are counted down to −12 eV, or −17 for Y 4d, Ge 4s and Ge 4p. A shell may have gaps between its marks, so its centre is a mean and needn't be a level. Weight in a distant band can pull a mark far out, and the centre too.", "Densities of states are of both spins, and are converged to about 5%, except beside narrow peaks and in dips. Those at the Fermi level are averaged over about 0.1 eV, so beside a steep edge they take in its tail.", "The d shell of Y is wide enough to take in part of the neighbours' states, so its weight in the filled states and at the Fermi level can be too high."], "caution": "Some of these results are doubtful; see the notes after them.", "values": {"filled_shells": {"Y 4d": {"electrons_per_atom": 2.1, "centre_eV": -2.53, "lower_mark_eV": -8.0, "upper_mark_eV": -0.3}, "Ag 4d": {"electrons_per_atom": 9.8, "centre_eV": -4.92, "lower_mark_eV": -6.2, "upper_mark_eV": -3.5}, "Ge 4s": {"electrons_per_atom": 1.4, "centre_eV": -9.05, "lower_mark_eV": -11.1, "upper_mark_eV": -2.6}, "Ge 4p": {"electrons_per_atom": 3.2, "centre_eV": -3.39, "lower_mark_eV": -6.9, "upper_mark_eV": -0.9}}, "states_at_the_fermi_level_per_eV_per_atom": 0.31, "mean_states_per_eV_per_atom_in_ranges_from_the_fermi_level": {"−1.5 to 0 eV": 0.34, "−0.3 to 0 eV": 0.34, "0 to 0.3 eV": 0.33, "0 to 1.5 eV": 0.29}, "shares_at_the_fermi_level_percent": {"Y 4d": 23, "Ge 4p": 23, "Ag 4d": 10, "Ge 4s": 4, "the rest": 40}, "states_at_the_fermi_level_per_eV_per_atom_of_its_element": {"Y 4d": 0.63, "Ag 4d": 0.048, "Ge 4s": 0.059, "Ge 4p": 0.32}}, "structure": {"cell": {"a": 4.144, "c": 9.779}, "sites": [["Y", "1a", 0, 0, 0], ["Ag", "1b", 0, 0, 0.5], ["Ag", "1d", 0.5, 0.5, 0.5], ["Ag", "4i", 0, 0.5, 0.2906], ["Ge", "2h", 0.5, 0.5, 0.1225]], "relaxed_in": "r²SCAN", "starting_structure": "a calculated one from the Alexandria database"}, "ground_state": {"method": "r²SCAN", "program": "our DFT code", "energy_above_hull_meV_per_atom": 50, "magnetic_order": "none"}, "notes_on_the_results": {"notes": ["Within 1.5 eV of the Fermi level the density of states, per eV and atom and averaged over about 0.1 eV, is highest (0.49) at −1.45 eV. Within 1.5 eV of the Fermi level it is lowest (0.23) at +1.25 eV.", "The rest of the states lies in shells that aren't named, such as most elements' outer s, or in no orbital, as between the atoms. At the Fermi level it is so large that the named shells are a poor description. Most metals' empty p shells aren't projected on, so their neighbours' counts and shares take in part of that weight."]}, "run_times": {"this_property": ["Our DFT code, r²SCAN single point with density of states (9 atoms, 324 k-points, 1,792-point k-mesh for the density of states): 16 s on 16 vCPUs (AMD EPYC)."]}}